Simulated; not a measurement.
{"formula": "C10H14N3O8P", "space_group": "P-1", "property": "band gap", "method": {"name": "HSE06, without phonons or spin–orbit coupling, but for the values that name the coupling", "program": "dft", "known_error": ""}, "notes": ["HSE06's band edges were sought on its k-mesh, at points where the ground state's bands lie at or near their edges, and where its own levels pointed to a narrower gap. So a place that symmetry doesn't fix is usually taken from those bands, and is only rough.", "Coordinates of k are in the reciprocal axes of the conventional cell."], "caution": "The crystal's structure or ground state is in some doubt; see the notes after the results.", "structure": {"cell": {"a": 6.791, "b": 10.573, "c": 10.597, "alpha": 107.92, "beta": 101.11, "gamma": 104.46}, "sites": [["C", "2i", 0.0252, 0.374, 0.3407], ["C", "2i", 0.1508, 0.8778, 0.9195], ["C", "2i", 0.2045, 0.3564, 0.1075], ["C", "2i", 0.2064, 0.6021, 0.9086], ["C", "2i", 0.2226, -0.0089, 0.5597], ["C", "2i", 0.2293, 0.9344, 0.4169], ["C", "2i", 0.3137, 0.0178, 0.3501], ["C", "2i", 0.3239, 0.1441, 0.624], ["C", "2i", 0.3928, 0.1629, 0.4176], ["C", "2i", 0.3948, 0.2273, 0.5542], ["H", "2i", 0.073, 0.9461, 0.7737], ["H", "2i", 0.1604, 0.4713, 0.3882], ["H", "2i", 0.0602, 0.2938, 0.3769], ["H", "2i", 0.1127, 0.6061, 0.6298], ["H", "2i", 0.1636, 0.3316, -0.0041], ["H", "2i", 0.1281, 0.4883, 0.8588], ["H", "2i", 0.1526, 0.9118, 0.0282], ["H", "2i", 0.2973, 0.4679, 0.1619], ["H", "2i", 0.2378, 0.6345, 0.0205], ["H", "2i", 0.2983, 0.2925, 0.132], ["H", "2i", 0.3136, 0.9095, 0.9134], ["H", "2i", 0.3207, 0.9706, 0.2458], ["H", "2i", 0.3552, 0.6313, 0.8835], ["H", "2i", 0.4593, 0.3408, 0.606], ["P", "2i", 0.0344, 0.6853, 0.8439], ["O", "2i", 0.019, 0.9345, 0.8504], ["O", "2i", 0.112, 0.7036, 0.3999], ["O", "2i", 0.1366, 0.7429, 0.2138], ["O", "2i", 0.1322, 0.9194, 0.6178], ["O", "2i", 0.3838, 0.1483, 0.8465], ["O", "2i", 0.3669, 0.3387, 0.8142], ["O", "2i", 0.4614, 0.6233, 0.5963], ["O", "2i", 0.5006, 0.1874, 0.2318], ["N", "2i", 0.153, 0.7847, 0.3397], ["N", "2i", 0.3581, 0.2144, 0.7712], ["N", "2i", 0.4831, 0.2475, 0.3467]], "relaxed_in": "r²SCAN+rVV10", "starting_structure": "a measured one from the Crystallography Open Database"}, "values": {"band_gap_eV": 3.02, "gap_type": "direct", "valence_top_at": "near k = (0.39, −0.5, 0.29)", "conduction_bottom_at": "near k = (0.39, −0.5, 0.29)", "least_direct_gap_eV": 3.02, "band_gap_with_spin_orbit_eV": 3.02}, "ground_state": {"method": "r²SCAN+rVV10", "program": "dft", "energy_above_hull_meV_per_atom": 550, "band_gap_eV": 2.28, "magnetic_order": "none"}, "notes_on_the_results": {"notes": ["The valence bands are as high at the zone-boundary point k = (−0.5, 0.5, 0.5), to within 0.01 eV.", "The conduction bands are as low at a point near k = (0.28, −0.5, 0.29), to within 0.01 eV.", "Spin–orbit coupling doesn't change the gap in r²SCAN on this structure, and so is taken not to change HSE06's.", "The remaining notes are on the crystal's structure and ground state.", "The crystal's relaxation moved far from the starting structure.", "Its volume ends 10% smaller and its cell's a ends 8% shorter than in the measured structure from which it began. The calculation leaves out thermal and zero-point expansion."]}, "run_times": {"this_property": ["HSE06 single point with band energies (72 atoms, 16 k-points, bands at 6 k-points): 34 s on 32 vCPUs (AMD EPYC).", "r²SCAN single point, 2 runs (72 atoms): 11 s (16 k-points) and 42 s (72 k-points) on 16 vCPUs.", "r²SCAN single point with band energies, 2 runs (72 atoms, 16 k-points): 24 s (bands at 38 k-points) and 38 s (bands at 78 k-points) on 16 vCPUs.", "r²SCAN+SOC single point with band energies (72 atoms, 16 k-points, with a search for the band edges over many further k-points): 29 s on 16 vCPUs (AMD EPYC).", "Together these used 57 vCPU-minutes.", "Of these, the runs added for a study of the band edges with spin–orbit coupling (methods run: r²SCAN, r²SCAN+SOC) used 38 vCPU-minutes.", "A calculation may also rest on runs that weren't added for it."]}}